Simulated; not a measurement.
{"formula": "LiO3", "space_group": "Imm2", "property": "dielectric response", "method": {"name": "r²SCAN finite displacements for the vibrations and the Born charges, by forces and Berry phases, and HSE06 perturbation theory for the electronic permittivity, at 0 K, in its magnetic order and averaged over that order's domains", "program": "dft", "known_error": "In our tests of this method on magnetic insulators in which HSE06 gave a value, most of them with a U, the electronic permittivity was typically 5% from the measured one (12 crystals, whose mean errors reached 10%), and the static one typically 7% (15, many measured at room temperature, whose mean errors reached 21%)."}, "notes": ["Perturbation theory here doesn't take r²SCAN with spin, so the electronic permittivity is HSE06's, on the same structure.", "The indices and the reflectance, at normal incidence, hold well below the gap and above the vibrations, and the polarisability is by Clausius and Mossotti's relation. A single permittivity is a mean over directions, and the single index and the reflectance follow from the mean electronic permittivity. The principal indices are listed lowest first, and the birefringence is their spread.", "Tensors have x along a and y in the plane of a and b, and a Born tensor is that of the atom at its site's listed position, with a row for each direction of the field. An element's sites are numbered in the structure's order.", "The listed frequencies are harmonic, at Γ and transverse, with each degenerate set given once. Stability away from Γ wasn't calculated.", "The static permittivity is for a cell that keeps its shape, so it leaves out any part from a piezoelectric strain.", "The remaining notes are on the crystal's structure and ground state.", "r²SCAN can choose the wrong magnetic order, or give one to a crystal that really has none."], "caution": "Some of these results are doubtful; see the notes after them.", "structure": {"cell": {"a": 2.898, "b": 4.953, "c": 5.413}, "sites": [["Li", "2a", 0, 0, 0], ["O", "2a", 0, 0, 0.5024], ["O", "4d", 0, 0.2231, 0.6422]], "relaxed_in": "r²SCAN", "starting_structure": "a calculated one from the Open Quantum Materials Database"}, "values": {"static_permittivity": 7.62, "electronic_permittivity": 2.86, "ionic_permittivity": 4.76, "refractive_index": 1.69, "principal_refractive_indices": [1.493, 1.599, 1.946], "birefringence": 0.454, "reflectance_below_the_gap": 0.066, "electronic_polarisability_Å3_per_formula_unit": 3.55, "static_permittivity_tensor": [[6.21, 0, 0], [0, 11.4, 0], [0, 0, 5.23]], "electronic_permittivity_tensor": [[2.56, 0, 0], [0, 3.79, 0], [0, 0, 2.23]], "born_charges_e": [{"site": "Li", "mean": 1.18, "tensor": [[1.03, 0, 0], [0, 1.41, 0], [0, 0, 1.1]]}, {"site": "O1", "mean": 0.58, "tensor": [[0, 0, 0], [0, 1.81, 0], [0, 0, -0.07]]}, {"site": "O2", "mean": -0.88, "tensor": [[-0.52, 0, 0], [0, -1.61, -0.55], [0, 0.2, -0.51]]}], "infrared_active_frequencies_cm-1": [212, 238, 283, 289, 322, 682, 933, 1115], "permittivity_that_each_adds": [0.81, 0.55, 1.78, 0.99, 0.41, 0.01, 0.21, 0.0], "other_optical_frequencies_cm-1": [166], "highest_polar_longitudinal_frequency_cm-1": 1116}, "ground_state": {"method": "r²SCAN", "program": "dft", "energy_above_hull_meV_per_atom": 118, "magnetic_order": "antiferromagnetic"}, "notes_on_the_results": {"notes": ["Of the 4.76 that the ions add to the mean permittivity, 1.78 comes from the vibration at 283 cm⁻¹ (kinetic energy 77% Li and 23% O), 0.99 from that at 289 cm⁻¹ (87% Li and 13% O) and 0.81 from that at 212 cm⁻¹ (62% Li and 38% O). The polar vibrations' mean frequency, weighted by what each adds and taken over inverse squares, is 269 cm⁻¹.", "The lowest optical vibration's kinetic energy is 100% O, and the highest one's 100% O.", "Where the gap without exact exchange is narrow or closed, as it is here, HSE06's electronic permittivity can be far off.", "For comparison, the crystal was relaxed again and calculated wholly in PBEsol. Its volume there is 2.0% smaller. Its gap on the k-mesh is then 0.55 eV. That gives a mean electronic permittivity of 10.68 and a static one of 15.0, with the lowest vibration at 188 cm⁻¹. That relaxation, and any run in PBEsol with phonons or Berry phases, count in this record's times, but not in its values.", "The remaining notes are on the crystal's structure and ground state.", "Where a spin is spread over several atoms, as here, the gap in r²SCAN was typically about half of HSE06's in our tests."]}, "run_times": {"this_property": ["r²SCAN finite-difference Γ-point phonons with their ground state (8 atoms, 180 k-points, spin-polarised): 38 s on 16 vCPUs (AMD EPYC).", "r²SCAN single point with Berry-phase polarisation, 13 runs (8 atoms, 8×8×8 k-mesh, spin-polarised): 6 to 15 s each on 16 vCPUs (AMD EPYC), summing to 2.2 min.", "HSE06 single point (8 atoms, 63 k-points, spin-polarised): 12 s on 16 vCPUs (AMD EPYC).", "HSE06 DFPT permittivity and Born charges with their ground state (8 atoms, 63 k-points, further k-points of its own for the field's response, spin-polarised): 63 s on 16 vCPUs (AMD EPYC).", "PBEsol single point, 2 runs (8 atoms, spin-polarised): 6 s (128 k-points) and 10 s (512 k-points) on 4 vCPUs (AMD EPYC).", "PBEsol relaxation (8 atoms, 243 k-points, spin-polarised, 9 steps): 9 s on 16 vCPUs (AMD EPYC).", "PBEsol single point with band energies (8 atoms, 512 k-points, bands at 399 k-points, spin-polarised): 12 s on 16 vCPUs (AMD EPYC).", "PBEsol single point with band energies (8 atoms, 512 k-points, bands at 78 k-points, spin-polarised): 15 s on 4 vCPUs (AMD EPYC).", "PBEsol DFPT Γ-point phonons, permittivity and Born charges with their ground state (8 atoms, 512 k-points, 1,024-point k-mesh for the field's response in a reduced basis, 3,584-point k-mesh for the sum of the electric susceptibility, spin-polarised): 5.8 min on 16 vCPUs (AMD EPYC).", "Together these used 2.8 vCPU-hours."]}}